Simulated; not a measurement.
{"formula": "BaN4", "space_group": "P-1", "property": "band gap", "method": {"name": "HSE06, without phonons or spin–orbit coupling", "program": "dft", "known_error": "In our tests HSE06 closed several narrow gaps, of up to 0.3 eV, and an optical one of 0.75 eV. A zero can also be false where the real crystal has a lower symmetry."}, "notes": ["The calculation keeps the crystal's symmetry, so it could miss a gap that needs orbitals or charges to order, or atoms to pair."], "structure": {"cell": {"a": 4.297, "b": 4.983, "c": 8.232, "alpha": 101.27, "beta": 98.29, "gamma": 102.67}, "sites": [["Ba", "2i", 0.0556, 0.137, 0.2859], ["N", "2i", 0.024, 0.4263, 0.9447], ["N", "2i", 0.2967, 0.7283, 0.47], ["N", "2i", 0.4371, 0.0472, 0.0522], ["N", "2i", 0.4866, 0.7397, 0.3809]], "relaxed_in": "r²SCAN", "starting_structure": "a calculated one from the Alexandria database"}, "values": {"band_gap_eV": 0.0}, "ground_state": {"method": "r²SCAN", "program": "dft", "energy_above_hull_meV_per_atom": 21, "band_gap_eV": 0.0, "magnetic_order": "none"}, "run_times": {"this_property": ["HSE06 single point with band energies (10 atoms, 105 k-points, bands at 14 k-points): 3.5 min on 16 vCPUs (AMD EPYC)."]}}